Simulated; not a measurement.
{"material": "amorphous SiO₂/largely crystalline HfO₂ with an oxide layer of 75% Lu and 25% V", "family": "dipole layers between amorphous silica and largely crystalline hafnia", "design": {"dopant": "Lu", "codopant": "V", "share": 25}, "added_cations_1e14_per_cm2": {"Lu": 5.44, "V": 1.81}, "method": "Learned potentials made this structure. NEP89 quenched the two films, and PET-MAD relaxed them, and then, with every mass set to 25 u, melted the middle of the stack at 5000 K, held it at 3200 K for 4.5 ps, cooled it to 1400 K in 9 ps and then to 100 K, and relaxed it. r²SCAN at 500 eV (PAW, Γ point, dipole correction) then relaxed it for up to 12 steps, towards 0.12 eV/Å. Atoms tagged 0 stayed where the potentials put them, and those tagged 2 moved as one body. The undoped stacks' and crystalline oxides' values were calculated beforehand in the DFT code, with the same PAW files. A threshold shift is the vacuum step of a blank, which is the same stack with a layer of HfO₂, less this stack's.", "check_against_measurements": "This method missed its check: for six elements, differences between mean shifts were 0.32 V off, where 0.25 was allowed and predicting no change gives 0.44. That supports a large change's direction, and not its size. The other quantities are unchecked. No measured shift was compared for Lu. No measured shift was compared for V.", "limits": "There is no silicon channel, gate metal or fixed charge, and the layer was put at the interface by hand. The potentials have no explicit long-range electrostatics. PET-MAD's energies favour large dipoles more than r²SCAN's do, so it probably exaggerates differences between layers. The slab's free faces can set its gap. The melt's height is fixed by an assumed volume for each oxide, which the added thickness mostly repeats.", "note": "This is one small glass. Its step scatters from glass to glass by 0.6 to 1.2 V, depending on the layer, so only the mean of many is a prediction. A state's shares are as the DFT code divides it among the atoms, and another division would give other shares.", "zero_of_the_shifts": "The blank only adds HfO₂ to HfO₂, which should shift nothing, yet its vacuum step lies 0.26 ± 0.05 V from that of the stack with no layer, for an unknown cause. So the zero of these shifts is unsure by about that much, and those from the blank were mostly more negative than the measured ones. This layer's mean shift is negative from the blank and positive from the stack with no layer, so the calculation doesn't show which way it moves a threshold.", "threshold_shift_of_all_cells_V": {"mean": -0.107, "standard_error": 0.081, "cells": 127, "mean_from_the_stack_with_no_layer": 0.166}, "r2SCAN": {"vacuum_step_hafnia_less_silica_eV": -0.828, "slab_gap_eV": 2.667, "highest_filled_state_shares": {"O": 0.96, "Si": 0.0, "Hf": 0.04, "Lu": 0.0, "V": 0.0}, "lowest_empty_state_shares": {"O": 0.27, "Si": 0.0, "Hf": 0.03, "Lu": 0.02, "V": 0.68}, "threshold_shift_V": -0.665, "largest_force_left_eV_per_angstrom": 0.088, "dopants": {"Lu": {"effective_coordination_number": 5.03, "oxygen_bond_angstrom": 2.192, "share_of_its_oxygens_on_Si": 0.37, "share_of_its_oxygens_on_Hf": 0.59}, "V": {"effective_coordination_number": 3.93, "oxygen_bond_angstrom": 1.702, "share_of_its_oxygens_on_Si": 0.12, "share_of_its_oxygens_on_Hf": 0.62}}, "Si_O_Si_bridges": 43, "oxygens_on_one_Si": 10, "O_O_bonds": 0}, "HSE06_on_that_structure": {"vacuum_step_hafnia_less_silica_eV": -0.952, "slab_gap_eV": 3.914}, "structure_from_the_learned_potentials": {"cell_angstrom": [10.5, 10.5, 29.0], "elements": "O Si Si O O Si Si O O Si O O Si O O O O O Si O O O O O O O O O Si O O Si O O O Si Si O O O Si O O O Si O O Si O O Si Si Si O Si O O O O Si O O Si Si Si O Si Si O O O O Hf Hf O Hf Hf O O O Hf Hf O O O O O O O O O O Hf O O O Hf Hf Hf O O O O O O Hf O Hf O O O O O O O O O Hf Hf Hf O O O Hf O O O Hf O O Hf Hf Hf O O Hf O O Hf O O Hf O Hf O Lu V Lu Lu O O V Lu O O O O O Lu O O O O Lu O O", "tags": "1000101111101001001100001010101011101111000010000101110001101010001001101211121122121222121222211212211122211212112222212111111212112122221111221111111111111111111111", "positions_angstrom": [[10.082, 0.212, 9.699], [2.773, 7.508, 5.974], [5.548, 6.995, 6.778], [3.584, 1.217, 7.719], [2.021, 1.08, 9.905], [3.217, 6.475, 8.485], [9.783, 5.238, 10.522], [0.497, 4.595, 11.34], [4.327, 10.5, 10.139], [4.795, 9.494, 11.376], [8.345, 2.457, 9.108], [2.497, 7.604, 7.574], [8.985, 2.376, 14.38], [8.548, 8.969, 5.816], [0.393, 4.509, 6.553], [10.201, 8.165, 13.252], [6.854, 7.806, 7.29], [10.115, 5.268, 8.916], [3.516, 1.211, 9.352], [5.124, 7.95, 10.84], [9.142, 8.653, 8.387], [6.147, 5.694, 6.017], [2.276, 0.732, 5.587], [8.913, 0.657, 7.354], [0.912, 5.133, 13.883], [10.33, 0.14, 5.209], [8.829, 0.745, 14.154], [8.212, 4.478, 7.26], [0.967, 0.069, 10.604], [4.796, 1.503, 5.437], [8.536, 4.255, 10.94], [2.027, 4.667, 6.507], [2.961, 6.725, 10.033], [8.577, 9.206, 11.528], [3.979, 2.75, 9.701], [0.05, 9.358, 8.807], [5.206, 3.783, 9.49], [0.88, 0.255, 12.157], [6.24, 10.228, 11.872], [7.846, 7.096, 13.048], [6.69, 4.342, 6.717], [7.545, 0.778, 5.093], [4.416, 7.71, 5.822], [2.776, 3.269, 6.097], [7.671, 10.438, 11.059], [5.593, 3.934, 7.86], [2.401, 5.958, 5.539], [9.656, 5.201, 7.368], [9.346, 6.672, 6.758], [8.071, 1.489, 11.541], [8.824, 0.057, 5.822], [0.817, 3.926, 12.794], [9.078, 7.779, 12.207], [1.132, 8.985, 9.987], [1.202, 10.078, 5.914], [2.55, 5.073, 7.995], [4.798, 6.534, 8.139], [9.434, 6.74, 11.01], [4.913, 5.114, 10.447], [6.364, 1.635, 5.85], [6.286, 3.055, 10.478], [6.475, 1.238, 7.432], [7.878, 2.841, 10.602], [3.366, 1.736, 6.204], [7.773, 1.135, 8.416], [0.888, 9.844, 7.505], [4.25, 6.568, 11.004], [8.456, 7.984, 7.082], [6.737, 3.186, 5.605], [3.791, 6.227, 12.503], [7.316, 0.025, 9.5], [1.851, 8.677, 5.321], [4.891, 4.053, 19.26], [4.752, 2.242, 23.481], [7.81, 10.388, 17.785], [8.046, 9.201, 19.362], [1.347, 9.462, 19.607], [3.001, 1.094, 23.905], [2.216, 3.189, 12.606], [1.171, 1.181, 18.939], [2.999, 10.16, 22.378], [6.504, 10.158, 22.376], [6.471, 8.229, 18.32], [4.751, 3.495, 21.899], [6.534, 4.895, 20.213], [6.504, 8.785, 23.846], [10.002, 8.784, 23.857], [8.262, 8.747, 21.894], [3.286, 0.742, 15.917], [2.999, 6.346, 23.906], [1.403, 7.412, 19.174], [4.752, 0.771, 22.09], [9.999, 4.904, 22.382], [8.251, 6.023, 22.086], [6.502, 1.093, 23.904], [7.495, 6.745, 16.079], [8.142, 3.567, 19.81], [4.751, 7.493, 23.478], [0.016, 6.018, 18.778], [1.243, 8.747, 21.894], [8.254, 3.497, 21.897], [7.752, 4.409, 17.972], [9.085, 2.255, 18.639], [4.993, 5.879, 18.198], [1.25, 0.774, 22.089], [2.998, 4.906, 22.384], [4.75, 6.02, 22.091], [0.267, 2.237, 17.421], [6.57, 10.172, 20.304], [6.503, 3.535, 23.852], [4.797, 2.289, 13.883], [8.254, 0.774, 22.086], [1.911, 9.154, 14.84], [2.675, 6.654, 15.973], [1.25, 3.496, 21.902], [2.997, 8.786, 23.846], [6.501, 6.345, 23.905], [8.254, 2.241, 23.48], [6.501, 4.907, 22.381], [7.02, 6.29, 17.965], [4.752, 8.745, 21.894], [8.782, 7.157, 18.836], [6.352, 2.361, 19.436], [4.046, 2.638, 15.755], [0.207, 5.648, 16.896], [5.153, 3.286, 17.274], [9.746, 4.804, 20.251], [8.253, 7.493, 23.477], [0.588, 0.488, 16.141], [9.997, 3.533, 23.856], [6.069, 9.663, 16.789], [1.66, 4.991, 15.663], [1.248, 7.494, 23.479], [3.074, 4.61, 20.183], [9.998, 6.341, 23.907], [10.002, 10.155, 22.38], [10.001, 1.09, 23.907], [1.249, 6.021, 22.091], [4.893, 0.733, 19.777], [4.815, 10.473, 18.062], [9.93, 9.784, 20.083], [1.874, 2.896, 19.974], [3.001, 3.536, 23.857], [1.25, 2.24, 23.484], [9.288, 2.591, 15.993], [0.094, 10.068, 13.879], [2.074, 10.147, 16.201], [3.618, 7.793, 14.224], [6.527, 1.028, 13.847], [3.581, 4.388, 14.884], [4.498, 8.522, 16.154], [6.995, 7.421, 14.554], [7.301, 2.256, 17.227], [5.533, 6.749, 14.311], [10.156, 2.932, 13.396], [3.955, 9.32, 12.716], [3.69, 2.316, 19.43], [1.92, 3.042, 16.317], [4.032, 4.002, 12.868], [7.496, 2.909, 14.119], [6.83, 9.123, 14.788], [6.099, 1.031, 15.913], [2.175, 9.276, 17.713], [3.517, 7.427, 17.662], [0.913, 3.841, 18.6], [3.087, 10.183, 20.293]]}, "structure_after_r2SCAN": {"cell_angstrom": [10.5, 10.5, 29.0], "elements": "O Si Si O O Si Si O O Si O O Si O O O O O Si O O O O O O O O O Si O O Si O O O Si Si O O O Si O O O Si O O Si O O Si Si Si O Si O O O O Si O O Si Si Si O Si Si O O O O Hf Hf O Hf Hf O O O Hf Hf O O O O O O O O O O Hf O O O Hf Hf Hf O O O O O O Hf O Hf O O O O O O O O O Hf Hf Hf O O O Hf O O O Hf O O Hf Hf Hf O O Hf O O Hf O O Hf O Hf O Lu V Lu Lu O O V Lu O O O O O Lu O O O O Lu O O", "tags": "1000101111101001001100001010101011101111000010000101110001101010001001101211121122121222121222211212211122211212112222212111111212112122221111221111111111111111111111", "positions_angstrom": [[10.125, 0.233, 9.691], [2.773, 7.508, 5.974], [5.548, 6.995, 6.778], [3.584, 1.217, 7.719], [2.074, 1.087, 9.881], [3.217, 6.475, 8.485], [9.915, 5.259, 10.528], [0.702, 4.682, 11.269], [4.432, 10.572, 10.107], [4.914, 9.556, 11.318], [8.339, 2.466, 9.095], [2.497, 7.604, 7.574], [9.39, 2.501, 14.309], [8.548, 8.969, 5.816], [0.393, 4.509, 6.553], [10.343, 8.204, 13.231], [6.854, 7.806, 7.29], [10.115, 5.268, 8.916], [3.569, 1.247, 9.347], [5.227, 8.039, 10.701], [9.142, 8.653, 8.387], [6.147, 5.694, 6.017], [2.276, 0.732, 5.587], [8.913, 0.657, 7.354], [1.275, 5.238, 13.801], [10.33, 0.14, 5.209], [9.184, 0.875, 14.128], [8.212, 4.478, 7.26], [1.026, 0.07, 10.575], [4.796, 1.503, 5.437], [8.705, 4.238, 10.973], [2.027, 4.667, 6.507], [3.018, 6.748, 10.042], [8.698, 9.219, 11.488], [4.063, 2.77, 9.698], [0.05, 9.358, 8.807], [5.266, 3.818, 9.496], [0.99, 0.26, 12.124], [6.359, 10.243, 11.854], [8.017, 7.084, 12.968], [6.69, 4.342, 6.717], [7.545, 0.778, 5.093], [4.416, 7.71, 5.822], [2.776, 3.269, 6.097], [7.777, 10.439, 11.036], [5.593, 3.934, 7.86], [2.401, 5.958, 5.539], [9.656, 5.201, 7.368], [9.346, 6.672, 6.758], [8.145, 1.504, 11.526], [8.824, 0.057, 5.822], [1.16, 4.045, 12.697], [9.241, 7.812, 12.168], [1.151, 8.983, 9.966], [1.202, 10.078, 5.914], [2.55, 5.073, 7.995], [4.798, 6.534, 8.139], [9.595, 6.778, 10.97], [5.001, 5.184, 10.401], [6.364, 1.635, 5.85], [6.371, 3.165, 10.524], [6.475, 1.238, 7.432], [7.962, 2.878, 10.607], [3.366, 1.736, 6.204], [7.773, 1.135, 8.416], [0.888, 9.844, 7.505], [4.365, 6.666, 10.944], [8.456, 7.984, 7.082], [6.737, 3.186, 5.605], [4.057, 6.362, 12.48], [7.368, 0.014, 9.491], [1.851, 8.677, 5.321], [5.383, 4.256, 19.133], [5.271, 2.497, 23.325], [8.282, 10.578, 17.604], [8.544, 9.431, 19.2], [1.842, 9.686, 19.499], [3.52, 1.348, 23.749], [2.571, 3.353, 12.443], [1.665, 1.387, 18.839], [3.518, 10.414, 22.222], [7.024, 10.413, 22.22], [6.938, 8.433, 18.217], [5.271, 3.75, 21.743], [7.055, 5.156, 20.043], [7.023, 9.04, 23.69], [10.521, 9.039, 23.701], [8.782, 9.002, 21.738], [3.695, 0.878, 15.678], [3.519, 6.601, 23.75], [1.903, 7.615, 19.015], [5.271, 1.025, 21.934], [10.518, 5.159, 22.226], [8.77, 6.278, 21.93], [7.022, 1.348, 23.748], [7.922, 6.881, 16.011], [8.645, 3.78, 19.659], [5.27, 7.747, 23.322], [0.492, 6.242, 18.624], [1.763, 9.001, 21.738], [8.773, 3.752, 21.741], [8.235, 4.6, 17.822], [9.55, 2.43, 18.527], [5.474, 6.07, 18.091], [1.77, 1.028, 21.933], [3.518, 5.16, 22.228], [5.27, 6.275, 21.935], [0.725, 2.389, 17.325], [7.091, 10.424, 20.149], [7.022, 3.789, 23.696], [5.196, 2.441, 13.771], [8.773, 1.028, 21.93], [2.219, 9.214, 14.79], [3.092, 6.75, 15.96], [1.77, 3.75, 21.746], [3.517, 9.04, 23.69], [7.021, 6.6, 23.748], [8.773, 2.495, 23.323], [7.021, 5.161, 22.225], [7.493, 6.478, 17.934], [5.272, 9.0, 21.738], [9.275, 7.383, 18.718], [6.837, 2.592, 19.302], [4.464, 2.791, 15.651], [0.598, 5.833, 16.755], [5.582, 3.472, 17.152], [10.255, 5.024, 20.098], [8.772, 7.747, 23.321], [1.009, 0.635, 16.078], [10.516, 3.787, 23.7], [6.49, 9.826, 16.679], [2.055, 5.11, 15.573], [1.767, 7.748, 23.322], [3.566, 4.844, 20.03], [10.518, 6.596, 23.75], [10.521, 10.409, 22.223], [10.521, 1.344, 23.751], [1.768, 6.276, 21.934], [5.39, 0.953, 19.636], [5.261, 10.669, 17.941], [10.423, 10.015, 19.929], [2.365, 3.13, 19.836], [3.521, 3.79, 23.701], [1.77, 2.494, 23.328], [9.752, 2.763, 15.895], [0.359, 10.068, 13.908], [2.504, 10.294, 16.08], [3.934, 7.878, 14.202], [6.9, 1.172, 13.758], [3.964, 4.519, 14.769], [4.869, 8.713, 16.079], [7.303, 7.495, 14.519], [7.752, 2.458, 17.081], [5.825, 6.826, 14.374], [10.539, 3.015, 13.294], [4.058, 9.361, 12.632], [4.175, 2.531, 19.314], [2.362, 3.171, 16.212], [4.407, 4.131, 12.753], [7.899, 3.047, 14.085], [7.175, 9.217, 14.679], [6.486, 1.2, 15.817], [2.659, 9.507, 17.615], [3.958, 7.588, 17.619], [1.401, 4.038, 18.442], [3.592, 10.412, 20.152]]}, "run_times": ["melt and quench of 2 cells with the learned potential PET-MAD, 64 runs (166 atoms): 2,154 to 5,784 s each on 4 vCPUs (AMD EPYC, Intel Xeon).", "r²SCAN relaxation, 128 runs (166 atoms): 105 to 1,331 s each on 16 vCPUs (AMD EPYC, Intel Xeon).", "HSE06 single point, 4 runs (166 atoms): 448 to 877 s each on 16 vCPUs (AMD EPYC, Intel Xeon)."]}